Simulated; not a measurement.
{"formula": "Bi8Se7", "space_group": "P-3m1", "property": "Bader charges", "method": {"name": "r²SCAN+rVV10, with Bader's analysis of the density", "program": "our DFT code", "known_error": "In our tests on over 100 crystals, our DFT code's and VASP's mean charges of an element differed by 0.01 e in the median, and by about 0.3 e at most, in perchlorates, where our DFT code's match a calculation with all the electrons."}, "notes": ["Sites are numbered by element in the order of the structure's list, and are given only where an element's atoms differ by 0.05 e or more.", "A Bader charge is not an oxidation state: in a salt it's usually smaller, and in an alloy it also counts how the atoms share the space.", "Our own script averages the atoms' charges, and gives any maximum of the density on a bond between two like atoms of a non-metal or metalloid to those atoms.", "Electrons between the atoms, as in an electride, count as an atom's unless the density has a maximum there.", "The values leave out spin–orbit coupling."], "caution": "The crystal's structure or ground state is in some doubt; see the notes after the results.", "structure": {"cell": {"a": 4.237, "c": 87.811}, "sites": [["Bi", "2c", 0, 0, 0.0685], ["Bi", "2c", 0, 0, 0.1356], ["Bi", "2c", 0, 0, 0.3333], ["Bi", "2c", 0, 0, 0.4004], ["Bi", "2d", "1/3", "2/3", 0.0213], ["Bi", "2d", "1/3", "2/3", 0.0883], ["Bi", "2d", "1/3", "2/3", 0.2861], ["Bi", "2d", "1/3", "2/3", 0.3532], ["Bi", "2d", "1/3", "2/3", 0.4901], ["Bi", "2d", "1/3", "2/3", 0.5571], ["Bi", "2d", "1/3", "2/3", 0.7567], ["Bi", "2d", "1/3", "2/3", 0.8216], ["Se", "1a", 0, 0, 0], ["Se", "2c", 0, 0, 0.1954], ["Se", "2c", 0, 0, 0.265], ["Se", "2c", 0, 0, 0.4603], ["Se", "2d", "1/3", "2/3", 0.1567], ["Se", "2d", "1/3", "2/3", 0.2263], ["Se", "2d", "1/3", "2/3", 0.4217], ["Se", "2d", "1/3", "2/3", 0.6169], ["Se", "2d", "1/3", "2/3", 0.6964], ["Se", "2d", "1/3", "2/3", 0.8819], ["Se", "2d", "1/3", "2/3", 0.9614]], "relaxed_in": "r²SCAN+rVV10", "starting_structure": "a calculated one from the Materials Project"}, "values": {"mean_charges_e": {"Bi": 0.67, "Se": -0.76}, "charges_of_unlike_sites_e": {"Bi1": 0.1, "Bi2": 1.07, "Bi3": 0.11, "Bi4": 1.06, "Bi5": 1.06, "Bi6": 0.11, "Bi7": 1.07, "Bi8": 0.09, "Bi9": 0.1, "Bi10": 1.06, "Bi11": 1.09, "Bi12": 1.09, "Se1": -0.88, "Se2": -0.66, "Se3": -0.89, "Se4": -0.72, "Se5": -0.89, "Se6": -0.66, "Se7": -0.88, "Se8": -0.72, "Se9": -0.73, "Se10": -0.73, "Se11": -0.72}, "mean_basin_volumes_Å3": {"Bi": 29.0, "Se": 31.8}}, "ground_state": {"method": "r²SCAN+rVV10", "program": "our DFT code", "energy_above_hull_meV_per_atom": 6, "magnetic_order": "none"}, "notes_on_the_results": {"notes": ["The remaining notes are on the crystal's structure and ground state.", "The ground state's bands, in r²SCAN+rVV10, touch or overlap only slightly, and that functional can close a real gap."]}, "run_times": {"this_property": ["Our DFT code, r²SCAN+rVV10 single point with Bader charges (45 atoms, 144 k-points): 2.1 min on 16 vCPUs (AMD EPYC)."]}}